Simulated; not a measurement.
{"series": "elimination from an adsorbed fragment, as the top layers change (reaction: SiH₂* → Si* + H₂(g); crystal: Si; face: (001)-2×1; cover of the other sites: H; site: neighbouring atoms of two dimers in one row, bridged)", "what_changes": "the top layers", "about": "These values are gathered from the members' own records, and the series may have further members that aren't given here. A pair of members is compared in the methods that have both. The methods disagree on it if two put it in opposite orders, each by more than any stated margin, and it's otherwise too close to tell if one is within that margin. Signs are counted likewise. A percentage is null where the mean size is within the margin. Agreement between methods doesn't show that they're right.", "quantities": [{"quantity": "the barrier from the lowest earlier minimum on the surface to the saddle, in eV", "methods_and_checks": ["Plane-wave PAW DFT on slabs in the DFT code, with no zero-point terms. A learned potential proposed the structures, r²SCAN+rVV10 converged them, and any other method is a single point on those. This sort of step hasn't been checked against measurements. Where 17 of our saddles' energies from the gas were set against experiments, mostly for small molecules on silicon and metals, r²SCAN+rVV10 was off by 0.38 eV on average (70% of their mean size), and too low in 16. On the same structures the error was 0.30 eV (55%) in rev-vdW-DF2, 0.28 eV (51%) in RPBE. RPBE has no dispersion term, so can put a state that dispersion binds, as it does a large adsorbed molecule, far too high. The methods' agreement is therefore also counted without it. A value “on a cluster” is a hybrid's on the slab, corrected to the named method on a cluster that is cut from it, and so isn't independent of that hybrid's."], "members": [{"member": "the crystal's own, bridging neighbouring atoms of two dimers in one row (Si and Si)", "r²SCAN+rVV10": 1.96, "CCSD(T) on a cluster": 2.13, "HSE06-D3(BJ)": 2.0, "rev-vdW-DF2": 1.85, "RPBE": 1.86, "ωB97M-V": 2.08}, {"member": "with its top layer of Ge, bridging neighbouring atoms of two dimers in one row (Ge and Ge)", "r²SCAN+rVV10": 1.99, "CCSD(T) on a cluster": 2.17, "HSE06-D3(BJ)": 2.02, "rev-vdW-DF2": 1.86, "RPBE": 1.87, "ωB97M-V": 2.13}], "agreement": {"margin": 0.03, "all methods but CCSD(T) on a cluster and RPBE": {"on_each_member's_sign": {"agree": 2, "disagree": 0}, "on_each_pair's_order": {"agree": 0, "disagree": 0, "too_close_to_tell": 1}}, "all methods": {"on_each_member's_sign": {"agree": 2, "disagree": 0}, "on_each_pair's_order": {"agree": 0, "disagree": 0, "too_close_to_tell": 1}}, "HSE06-D3(BJ) against r²SCAN+rVV10": {"on_each_member's_sign": {"agree": 2, "disagree": 0}, "on_each_pair's_order": {"agree": 0, "disagree": 0, "too_close_to_tell": 1}, "mean_difference": 0.035, "mean_absolute_difference_as_percent_of_the_mean_size": 1.8, "mean_absolute_difference_in_changes_between_members_as_percent_of_their_mean_size": 33.3}, "rev-vdW-DF2 against r²SCAN+rVV10": {"on_each_member's_sign": {"agree": 2, "disagree": 0}, "on_each_pair's_order": {"agree": 0, "disagree": 0, "too_close_to_tell": 1}, "mean_difference": -0.12, "mean_absolute_difference_as_percent_of_the_mean_size": 6.1, "mean_absolute_difference_in_changes_between_members_as_percent_of_their_mean_size": 66.7}, "ωB97M-V against r²SCAN+rVV10": {"on_each_member's_sign": {"agree": 2, "disagree": 0}, "on_each_pair's_order": {"agree": 0, "disagree": 0, "too_close_to_tell": 1}, "mean_difference": 0.13, "mean_absolute_difference_as_percent_of_the_mean_size": 6.6, "mean_absolute_difference_in_changes_between_members_as_percent_of_their_mean_size": 66.7}, "CCSD(T) on a cluster against r²SCAN+rVV10": {"on_each_member's_sign": {"agree": 2, "disagree": 0}, "on_each_pair's_order": {"agree": 0, "disagree": 0, "too_close_to_tell": 1}, "mean_difference": 0.175, "mean_absolute_difference_as_percent_of_the_mean_size": 8.9, "mean_absolute_difference_in_changes_between_members_as_percent_of_their_mean_size": 33.3}, "RPBE against r²SCAN+rVV10": {"on_each_member's_sign": {"agree": 2, "disagree": 0}, "on_each_pair's_order": {"agree": 0, "disagree": 0, "too_close_to_tell": 1}, "mean_difference": -0.11, "mean_absolute_difference_as_percent_of_the_mean_size": 5.6, "mean_absolute_difference_in_changes_between_members_as_percent_of_their_mean_size": 66.7}}}, {"quantity": "the largest rise on the whole way from the reactants to the products, any desorption included, in eV", "methods_and_checks": ["Plane-wave PAW DFT on slabs in the DFT code, with no zero-point terms. A learned potential proposed the structures, r²SCAN+rVV10 converged them, and any other method is a single point on those. This sort of step hasn't been checked against measurements. Where 17 of our saddles' energies from the gas were set against experiments, mostly for small molecules on silicon and metals, r²SCAN+rVV10 was off by 0.38 eV on average (70% of their mean size), and too low in 16. On the same structures the error was 0.30 eV (55%) in rev-vdW-DF2, 0.28 eV (51%) in RPBE. RPBE has no dispersion term, so can put a state that dispersion binds, as it does a large adsorbed molecule, far too high. The methods' agreement is therefore also counted without it. A value “on a cluster” is a hybrid's on the slab, corrected to the named method on a cluster that is cut from it, and so isn't independent of that hybrid's."], "members": [{"member": "the crystal's own, bridging neighbouring atoms of two dimers in one row (Si and Si)", "r²SCAN+rVV10": 1.96, "CCSD(T) on a cluster": 2.13, "HSE06-D3(BJ)": 2.0, "rev-vdW-DF2": 1.85, "RPBE": 1.86, "ωB97M-V": 2.08}, {"member": "with its top layer of Ge, bridging neighbouring atoms of two dimers in one row (Ge and Ge)", "r²SCAN+rVV10": 1.99, "CCSD(T) on a cluster": 2.17, "HSE06-D3(BJ)": 2.02, "rev-vdW-DF2": 1.86, "RPBE": 1.87, "ωB97M-V": 2.13}], "agreement": {"margin": 0.03, "all methods but CCSD(T) on a cluster and RPBE": {"on_each_member's_sign": {"agree": 2, "disagree": 0}, "on_each_pair's_order": {"agree": 0, "disagree": 0, "too_close_to_tell": 1}}, "all methods": {"on_each_member's_sign": {"agree": 2, "disagree": 0}, "on_each_pair's_order": {"agree": 0, "disagree": 0, "too_close_to_tell": 1}}, "HSE06-D3(BJ) against r²SCAN+rVV10": {"on_each_member's_sign": {"agree": 2, "disagree": 0}, "on_each_pair's_order": {"agree": 0, "disagree": 0, "too_close_to_tell": 1}, "mean_difference": 0.035, "mean_absolute_difference_as_percent_of_the_mean_size": 1.8, "mean_absolute_difference_in_changes_between_members_as_percent_of_their_mean_size": 33.3}, "rev-vdW-DF2 against r²SCAN+rVV10": {"on_each_member's_sign": {"agree": 2, "disagree": 0}, "on_each_pair's_order": {"agree": 0, "disagree": 0, "too_close_to_tell": 1}, "mean_difference": -0.12, "mean_absolute_difference_as_percent_of_the_mean_size": 6.1, "mean_absolute_difference_in_changes_between_members_as_percent_of_their_mean_size": 66.7}, "ωB97M-V against r²SCAN+rVV10": {"on_each_member's_sign": {"agree": 2, "disagree": 0}, "on_each_pair's_order": {"agree": 0, "disagree": 0, "too_close_to_tell": 1}, "mean_difference": 0.13, "mean_absolute_difference_as_percent_of_the_mean_size": 6.6, "mean_absolute_difference_in_changes_between_members_as_percent_of_their_mean_size": 66.7}, "CCSD(T) on a cluster against r²SCAN+rVV10": {"on_each_member's_sign": {"agree": 2, "disagree": 0}, "on_each_pair's_order": {"agree": 0, "disagree": 0, "too_close_to_tell": 1}, "mean_difference": 0.175, "mean_absolute_difference_as_percent_of_the_mean_size": 8.9, "mean_absolute_difference_in_changes_between_members_as_percent_of_their_mean_size": 33.3}, "RPBE against r²SCAN+rVV10": {"on_each_member's_sign": {"agree": 2, "disagree": 0}, "on_each_pair's_order": {"agree": 0, "disagree": 0, "too_close_to_tell": 1}, "mean_difference": -0.11, "mean_absolute_difference_as_percent_of_the_mean_size": 5.6, "mean_absolute_difference_in_changes_between_members_as_percent_of_their_mean_size": 66.7}}}, {"quantity": "the reaction energy, in eV", "methods_and_checks": ["Plane-wave PAW DFT on slabs in the DFT code, with no zero-point terms. A learned potential proposed the structures, r²SCAN+rVV10 converged them, and any other method is a single point on those. This sort of step hasn't been checked against measurements. Where 17 of our saddles' energies from the gas were set against experiments, mostly for small molecules on silicon and metals, r²SCAN+rVV10 was off by 0.38 eV on average (70% of their mean size), and too low in 16. On the same structures the error was 0.30 eV (55%) in rev-vdW-DF2, 0.28 eV (51%) in RPBE. RPBE has no dispersion term, so can put a state that dispersion binds, as it does a large adsorbed molecule, far too high. The methods' agreement is therefore also counted without it. A value “on a cluster” is a hybrid's on the slab, corrected to the named method on a cluster that is cut from it, and so isn't independent of that hybrid's."], "members": [{"member": "the crystal's own, bridging neighbouring atoms of two dimers in one row (Si and Si)", "r²SCAN+rVV10": 1.3, "CCSD(T) on a cluster": 1.39, "HSE06-D3(BJ)": 1.34, "rev-vdW-DF2": 1.15, "RPBE": 1.07, "ωB97M-V": 1.46}, {"member": "with its top layer of Ge, bridging neighbouring atoms of two dimers in one row (Ge and Ge)", "r²SCAN+rVV10": 1.22, "CCSD(T) on a cluster": 1.32, "HSE06-D3(BJ)": 1.24, "rev-vdW-DF2": 1.0, "RPBE": 0.94, "ωB97M-V": 1.4}], "agreement": {"margin": 0.03, "all methods but CCSD(T) on a cluster and RPBE": {"on_each_member's_sign": {"agree": 2, "disagree": 0}, "on_each_pair's_order": {"agree": 1, "disagree": 0}}, "all methods": {"on_each_member's_sign": {"agree": 2, "disagree": 0}, "on_each_pair's_order": {"agree": 1, "disagree": 0}}, "HSE06-D3(BJ) against r²SCAN+rVV10": {"on_each_member's_sign": {"agree": 2, "disagree": 0}, "on_each_pair's_order": {"agree": 1, "disagree": 0}, "mean_difference": 0.03, "mean_absolute_difference_as_percent_of_the_mean_size": 2.4, "mean_absolute_difference_in_changes_between_members_as_percent_of_their_mean_size": 25.0}, "rev-vdW-DF2 against r²SCAN+rVV10": {"on_each_member's_sign": {"agree": 2, "disagree": 0}, "on_each_pair's_order": {"agree": 1, "disagree": 0}, "mean_difference": -0.185, "mean_absolute_difference_as_percent_of_the_mean_size": 14.7, "mean_absolute_difference_in_changes_between_members_as_percent_of_their_mean_size": 87.5}, "ωB97M-V against r²SCAN+rVV10": {"on_each_member's_sign": {"agree": 2, "disagree": 0}, "on_each_pair's_order": {"agree": 1, "disagree": 0}, "mean_difference": 0.17, "mean_absolute_difference_as_percent_of_the_mean_size": 13.5, "mean_absolute_difference_in_changes_between_members_as_percent_of_their_mean_size": 25.0}, "CCSD(T) on a cluster against r²SCAN+rVV10": {"on_each_member's_sign": {"agree": 2, "disagree": 0}, "on_each_pair's_order": {"agree": 1, "disagree": 0}, "mean_difference": 0.095, "mean_absolute_difference_as_percent_of_the_mean_size": 7.5, "mean_absolute_difference_in_changes_between_members_as_percent_of_their_mean_size": 12.5}, "RPBE against r²SCAN+rVV10": {"on_each_member's_sign": {"agree": 2, "disagree": 0}, "on_each_pair's_order": {"agree": 1, "disagree": 0}, "mean_difference": -0.255, "mean_absolute_difference_as_percent_of_the_mean_size": 20.2, "mean_absolute_difference_in_changes_between_members_as_percent_of_their_mean_size": 62.5}}}]}